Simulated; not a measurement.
{"material": "amorphous SiO₂/largely crystalline HfO₂ with an oxide layer of 75% V and 25% Ca", "family": "dipole layers between amorphous silica and largely crystalline hafnia", "design": {"dopant": "Ca", "codopant": "V", "share": 75}, "added_cations_1e14_per_cm2": {"Ca": 1.81, "V": 5.44}, "method": "Learned potentials made this structure. NEP89 quenched the two films, and PET-MAD relaxed them, and then, with every mass set to 25 u, melted the middle of the stack at 5000 K, held it at 3200 K for 4.5 ps, cooled it to 1400 K in 9 ps and then to 100 K, and relaxed it. r²SCAN at 500 eV (PAW, Γ point, dipole correction) then relaxed it for up to 12 steps, towards 0.12 eV/Å. Atoms tagged 0 stayed where the potentials put them, and those tagged 2 moved as one body. The undoped stacks' and crystalline oxides' values were calculated beforehand in the DFT code, with the same PAW files. A threshold shift is the vacuum step of a blank, which is the same stack with a layer of HfO₂, less this stack's.", "check_against_measurements": "This method missed its check: for six elements, differences between mean shifts were 0.32 V off, where 0.25 was allowed and predicting no change gives 0.44. That supports a large change's direction, and not its size. The other quantities are unchecked. No measured shift was compared for Ca. No measured shift was compared for V.", "limits": "There is no silicon channel, gate metal or fixed charge, and the layer was put at the interface by hand. The potentials have no explicit long-range electrostatics. PET-MAD's energies favour large dipoles more than r²SCAN's do, so it probably exaggerates differences between layers. The slab's free faces can set its gap. The melt's height is fixed by an assumed volume for each oxide, which the added thickness mostly repeats.", "note": "This is one small glass. Its step scatters from glass to glass by 0.6 to 1.2 V, depending on the layer, so only the mean of many is a prediction. A state's shares are as the DFT code divides it among the atoms, and another division would give other shares.", "zero_of_the_shifts": "The blank only adds HfO₂ to HfO₂, which should shift nothing, yet its vacuum step lies 0.26 ± 0.05 V from that of the stack with no layer, for an unknown cause. So the zero of these shifts is unsure by about that much, and those from the blank were mostly more negative than the measured ones.", "threshold_shift_of_all_cells_V": {"mean": -0.392, "standard_error": 0.072, "cells": 125, "mean_from_the_stack_with_no_layer": -0.116}, "r2SCAN": {"vacuum_step_hafnia_less_silica_eV": -0.97, "slab_gap_eV": 2.103, "highest_filled_state_shares": {"Si": 0.05, "O": 0.93, "Hf": 0.0, "V": 0.0, "Ca": 0.02}, "lowest_empty_state_shares": {"Si": 0.0, "O": 0.23, "Hf": 0.03, "V": 0.74, "Ca": 0.0}, "threshold_shift_V": -0.808, "largest_force_left_eV_per_angstrom": 0.305, "dopants": {"Ca": {"effective_coordination_number": 4.99, "oxygen_bond_angstrom": 2.397, "share_of_its_oxygens_on_Si": 0.91, "share_of_its_oxygens_on_Hf": 0.0}, "V": {"effective_coordination_number": 3.94, "oxygen_bond_angstrom": 1.734, "share_of_its_oxygens_on_Si": 0.24, "share_of_its_oxygens_on_Hf": 0.64}}, "Si_O_Si_bridges": 42, "oxygens_on_one_Si": 12, "O_O_bonds": 0}, "structure_from_the_learned_potentials": {"cell_angstrom": [10.5, 10.5, 30.0], "elements": "Si O O Si O O O O O O O O O O Si O O O O Si O Si O Si O O O Si O O Si O Si Si O O O O O Si O O Si Si Si Si Si O O O O O O Si Si O O O Si Si Si Si O O O O O O Si Si O O O O O Hf O O Hf Hf O O O Hf Hf O Hf O Hf O O Hf O O O O O O O O O O Hf Hf O Hf O Hf Hf Hf O O Hf O O O O O O O O Hf O O O O O O Hf O O Hf O Hf Hf O Hf O Hf Hf Hf O O O O O O O V O O O V O O O O O O O V V O O O Ca V Ca V", "tags": "0110000011001011011111110101001001100110111010111110011011000011000001101222211212122212221112222212212111211111211122111211212112221111222121221111111111111111111111111", "positions_angstrom": [[5.218, 5.362, 8.186], [0.807, 6.128, 11.668], [8.023, 3.66, 9.55], [4.324, 3.213, 6.297], [1.137, 1.319, 6.112], [6.629, 0.207, 6.315], [0.399, 10.289, 8.267], [4.559, 6.758, 7.627], [2.054, 5.298, 9.424], [2.324, 1.466, 12.848], [2.836, 3.386, 5.655], [2.194, 7.564, 6.843], [0.995, 7.978, 9.936], [7.838, 1.337, 8.432], [1.63, 3.68, 9.41], [9.138, 5.995, 10.178], [4.456, 1.588, 6.426], [9.207, 9.444, 10.096], [5.795, 6.827, 12.054], [8.846, 10.449, 14.221], [5.256, 5.767, 9.752], [4.387, 9.824, 9.636], [3.627, 0.331, 10.674], [6.035, 1.886, 12.362], [0.028, 6.51, 5.694], [5.47, 0.224, 16.006], [10.154, 7.907, 7.848], [9.632, 6.223, 11.723], [5.563, 3.87, 5.421], [4.366, 4.037, 7.719], [3.171, 1.712, 11.477], [4.326, 9.26, 6.474], [7.028, 4.199, 6.122], [9.272, 4.671, 9.251], [9.307, 7.643, 12.344], [3.38, 8.829, 8.839], [7.637, 2.713, 6.331], [5.298, 8.655, 10.389], [5.874, 0.494, 13.272], [1.472, 2.885, 6.391], [3.226, 7.03, 11.007], [8.728, 10.475, 12.565], [5.95, 10.037, 14.651], [0.607, 7.782, 6.524], [1.774, 6.586, 10.398], [0.201, 0.11, 6.645], [9.698, 0.127, 11.219], [6.862, 3.071, 13.113], [7.533, 9.555, 14.605], [8.856, 5.046, 12.555], [4.098, 5.568, 15.831], [1.792, 2.91, 7.983], [9.182, 0.542, 6.334], [4.884, 7.014, 10.802], [7.955, 2.059, 9.871], [9.522, 5.233, 7.744], [6.761, 1.623, 10.908], [2.412, 2.779, 10.504], [10.381, 8.952, 9.08], [7.81, 1.194, 6.83], [5.103, 0.162, 6.867], [3.623, 8.076, 7.413], [0.05, 3.792, 9.716], [9.316, 1.554, 10.572], [5.194, 0.178, 8.475], [0.514, 9.245, 5.81], [6.644, 5.122, 7.418], [0.252, 3.848, 5.918], [9.777, 5.136, 6.157], [2.1, 1.993, 14.376], [4.556, 2.398, 11.983], [8.309, 4.967, 5.435], [5.091, 1.702, 18.635], [5.491, 8.489, 22.755], [5.492, 5.77, 22.57], [1.994, 7.024, 24.152], [1.993, 5.771, 22.57], [9.576, 6.835, 18.36], [8.903, 6.047, 20.474], [5.489, 1.769, 24.144], [1.926, 7.956, 19.241], [3.739, 0.476, 24.508], [3.698, 9.731, 20.94], [7.24, 9.607, 23.04], [0.241, 4.362, 23.058], [1.988, 3.244, 22.762], [3.974, 0.945, 17.066], [7.237, 2.916, 24.578], [8.988, 1.769, 24.146], [8.99, 3.247, 22.765], [5.503, 4.338, 19.067], [3.66, 3.292, 19.387], [7.214, 9.814, 20.974], [7.24, 8.171, 24.574], [1.984, 0.52, 22.557], [8.995, 5.775, 22.576], [8.987, 0.522, 22.557], [1.993, 8.491, 22.754], [0.103, 7.246, 20.571], [0.238, 2.916, 24.579], [5.489, 0.518, 22.556], [2.052, 4.797, 18.992], [3.74, 4.359, 23.05], [2.187, 0.486, 20.417], [0.617, 8.589, 17.186], [5.626, 5.831, 20.473], [3.742, 8.172, 24.573], [2.037, 6.187, 20.407], [7.29, 3.225, 19.107], [0.279, 3.546, 19.065], [4.231, 7.86, 17.274], [3.71, 4.692, 20.951], [5.492, 7.023, 24.153], [9.625, 6.766, 15.744], [4.041, 7.058, 19.939], [3.812, 1.805, 20.771], [7.237, 0.474, 24.513], [3.744, 5.728, 24.525], [7.881, 3.233, 17.22], [7.192, 6.987, 20.238], [2.982, 10.252, 18.432], [3.742, 9.607, 23.036], [8.806, 4.682, 18.967], [10.248, 1.314, 17.098], [7.242, 5.728, 24.53], [6.647, 5.744, 14.292], [8.992, 8.494, 22.762], [0.221, 4.65, 20.838], [8.875, 0.398, 20.447], [5.491, 3.243, 22.759], [0.249, 5.728, 24.534], [1.987, 1.769, 24.145], [7.289, 4.499, 20.954], [5.458, 0.433, 20.387], [8.676, 5.257, 16.93], [8.683, 1.364, 14.948], [0.242, 9.609, 23.038], [0.236, 0.474, 24.514], [8.994, 7.026, 24.159], [5.514, 6.91, 15.747], [7.24, 4.361, 23.056], [0.335, 10.275, 20.905], [3.738, 2.917, 24.574], [0.246, 8.172, 24.572], [3.343, 3.003, 17.274], [5.273, 3.113, 15.494], [2.761, 0.997, 15.456], [5.3, 8.55, 14.54], [0.015, 8.16, 18.867], [10.399, 3.912, 17.044], [1.752, 2.194, 19.375], [6.956, 6.301, 16.902], [3.895, 3.855, 15.794], [8.637, 4.206, 15.058], [0.55, 2.314, 14.777], [7.102, 1.635, 20.283], [1.485, 7.638, 14.743], [5.319, 9.354, 19.017], [9.369, 9.384, 19.071], [2.789, 3.481, 14.489], [3.866, 8.516, 18.765], [7.656, 4.535, 13.738], [9.399, 2.178, 19.617], [10.141, 9.529, 14.59], [0.695, 10.343, 11.542], [1.004, 8.53, 12.658], [0.173, 8.086, 15.598], [7.186, 8.472, 12.249], [9.79, 2.39, 16.043]]}, "structure_after_r2SCAN": {"cell_angstrom": [10.5, 10.5, 30.0], "elements": "Si O O Si O O O O O O O O O O Si O O O O Si O Si O Si O O O Si O O Si O Si Si O O O O O Si O O Si Si Si Si Si O O O O O O Si Si O O O Si Si Si Si O O O O O O Si Si O O O O O Hf O O Hf Hf O O O Hf Hf O Hf O Hf O O Hf O O O O O O O O O O Hf Hf O Hf O Hf Hf Hf O O Hf O O O O O O O O Hf O O O O O O Hf O O Hf O Hf Hf O Hf O Hf Hf Hf O O O O O O O V O O O V O O O O O O O V V O O O Ca V Ca V", "tags": "0110000011001011011111110101001001100110111010111110011011000011000001101222211212122212221112222212212111211111211122111211212112221111222121221111111111111111111111111", "positions_angstrom": [[5.218, 5.362, 8.186], [0.974, 6.091, 11.608], [8.104, 3.688, 9.544], [4.324, 3.213, 6.297], [1.137, 1.319, 6.112], [6.629, 0.207, 6.315], [0.399, 10.289, 8.267], [4.559, 6.758, 7.627], [2.181, 5.311, 9.349], [2.411, 1.464, 12.759], [2.836, 3.386, 5.655], [2.194, 7.564, 6.843], [1.035, 7.953, 9.898], [7.838, 1.337, 8.432], [1.724, 3.703, 9.398], [9.232, 6.044, 10.159], [4.456, 1.588, 6.426], [9.199, 9.446, 10.083], [5.958, 6.872, 11.974], [9.152, 10.401, 14.11], [5.293, 5.746, 9.746], [4.423, 9.804, 9.618], [3.718, 0.318, 10.672], [6.201, 1.824, 12.317], [0.028, 6.51, 5.694], [5.842, 0.092, 15.836], [10.154, 7.907, 7.848], [9.815, 6.216, 11.683], [5.563, 3.87, 5.421], [4.366, 4.037, 7.719], [3.305, 1.726, 11.437], [4.326, 9.26, 6.474], [7.028, 4.199, 6.122], [9.353, 4.698, 9.262], [9.513, 7.637, 12.308], [3.38, 8.829, 8.839], [7.637, 2.713, 6.331], [5.373, 8.644, 10.302], [6.131, 0.378, 13.125], [1.472, 2.885, 6.391], [3.319, 7.07, 10.966], [8.983, 10.546, 12.482], [6.292, 9.917, 14.478], [0.607, 7.782, 6.524], [1.888, 6.586, 10.332], [0.201, 0.11, 6.645], [9.834, 0.182, 11.09], [7.105, 2.946, 13.068], [7.873, 9.44, 14.428], [9.118, 4.961, 12.456], [4.619, 5.44, 15.649], [1.792, 2.91, 7.983], [9.182, 0.542, 6.334], [4.984, 7.025, 10.771], [8.037, 2.087, 9.83], [9.522, 5.233, 7.744], [6.87, 1.594, 10.845], [2.58, 2.819, 10.456], [10.381, 8.952, 9.08], [7.81, 1.194, 6.83], [5.103, 0.162, 6.867], [3.623, 8.076, 7.413], [0.156, 3.862, 9.748], [9.436, 1.601, 10.457], [5.194, 0.178, 8.475], [0.514, 9.245, 5.81], [6.644, 5.122, 7.418], [0.252, 3.848, 5.918], [9.777, 5.136, 6.157], [2.222, 2.038, 14.282], [4.708, 2.348, 11.996], [8.309, 4.967, 5.435], [5.579, 1.822, 18.33], [6.054, 8.625, 22.446], [6.056, 5.906, 22.262], [2.558, 7.161, 23.844], [2.557, 5.907, 22.262], [10.215, 6.949, 18.085], [9.443, 6.152, 20.152], [6.052, 1.905, 23.835], [2.477, 8.076, 18.998], [4.303, 0.612, 24.2], [4.268, 9.844, 20.633], [7.804, 9.743, 22.732], [0.805, 4.498, 22.749], [2.552, 3.38, 22.453], [4.429, 1.074, 16.759], [7.801, 3.052, 24.269], [9.551, 1.905, 23.838], [9.554, 3.384, 22.457], [6.054, 4.451, 18.769], [4.198, 3.396, 19.128], [7.771, 9.946, 20.654], [7.804, 8.307, 24.266], [2.548, 0.657, 22.248], [9.558, 5.912, 22.268], [9.551, 0.658, 22.249], [2.556, 8.627, 22.445], [0.617, 7.428, 20.331], [0.802, 3.052, 24.271], [6.053, 0.654, 22.248], [2.584, 4.932, 18.708], [4.304, 4.495, 22.742], [2.732, 0.59, 20.109], [1.197, 8.778, 16.967], [6.183, 5.949, 20.169], [4.306, 8.309, 24.264], [2.586, 6.299, 20.122], [7.832, 3.314, 18.857], [0.818, 3.662, 18.77], [4.748, 7.849, 17.075], [4.258, 4.818, 20.647], [6.055, 7.159, 23.844], [10.404, 6.852, 15.448], [4.594, 7.187, 19.709], [4.367, 1.915, 20.496], [7.801, 0.611, 24.205], [4.308, 5.864, 24.217], [8.491, 2.842, 17.047], [7.742, 7.096, 19.904], [3.512, 10.358, 18.171], [4.305, 9.744, 22.728], [9.278, 4.814, 18.596], [10.703, 1.304, 17.045], [7.805, 5.864, 24.222], [6.893, 5.634, 14.048], [9.555, 8.63, 22.454], [0.752, 4.82, 20.516], [9.427, 0.537, 20.157], [6.055, 3.379, 22.45], [0.812, 5.865, 24.225], [2.551, 1.905, 23.836], [7.862, 4.631, 20.654], [6.001, 0.55, 20.078], [9.404, 5.532, 16.611], [8.944, 1.228, 14.95], [0.806, 9.746, 22.73], [0.8, 0.61, 24.205], [9.557, 7.162, 23.85], [5.961, 6.873, 15.569], [7.804, 4.498, 22.747], [0.892, 10.358, 20.586], [4.302, 3.053, 24.266], [0.809, 8.308, 24.264], [3.666, 3.113, 17.079], [5.406, 2.766, 15.284], [3.011, 1.09, 15.33], [5.646, 8.443, 14.339], [0.58, 8.31, 18.683], [10.854, 3.983, 16.798], [2.27, 2.324, 19.173], [7.579, 6.374, 16.537], [4.176, 3.792, 15.547], [8.889, 4.267, 14.988], [0.69, 2.336, 14.634], [7.626, 1.774, 20.048], [2.152, 8.006, 14.472], [5.87, 9.46, 18.703], [9.888, 9.496, 18.787], [2.965, 3.532, 14.332], [4.413, 8.628, 18.525], [7.929, 4.425, 13.626], [9.931, 2.368, 19.463], [10.528, 9.568, 14.372], [0.853, 10.361, 11.215], [1.271, 8.607, 12.403], [0.832, 8.289, 15.383], [7.423, 8.489, 12.004], [9.977, 2.304, 16.053]]}, "run_times": ["melt and quench of 2 cells with the learned potential PET-MAD, 64 runs (169 atoms): 3,159 to 12,857 s each on 4 vCPUs (AMD EPYC, Intel Xeon).", "r²SCAN relaxation, 128 runs (169 atoms): 112 to 1,063 s each on 16 vCPUs (AMD EPYC, Intel Xeon).", "HSE06 single point, 4 runs (169 atoms): 953 to 1,256 s each on 16 vCPUs (AMD EPYC, Intel Xeon)."]}